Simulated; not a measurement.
{"formula": "BaBe2AsP", "space_group": "I4mm", "property": "electric field gradients and quadrupole couplings", "method": {"name": "r²SCAN", "program": "dft", "known_error": "In our tests on 74 crystals, 83 quadrupole couplings of various elements lay typically 10% from the measured ones, and within 25% four times in five, though small ones can be far off."}, "notes": ["The gradients are for atoms at rest. Vzz is the tensor's principal value of largest size. A coupling is the size of eQVzz/h, for the isotope's tabulated quadrupole moment Q (Stone, IAEA, INDC(NDS)-0833, 2021)."], "caution": "The crystal's structure or ground state is in some doubt; see the notes after the results.", "structure": {"cell": {"a": 3.808, "c": 13.058}, "sites": [["Ba", "2a", 0, 0, 0], ["Be", "4b", 0, 0.5, 0.2433], ["As", "2a", 0, 0, 0.3448], ["P", "2a", 0, 0, 0.6496]], "relaxed_in": "r²SCAN", "starting_structure": "a calculated one from the Open Quantum Materials Database"}, "values": {"sites": {"Ba": {"Vzz_1e21_V_per_m2": -6.01, "asymmetry": 0.0, "isotope": "137Ba", "quadrupole_coupling_size_MHz": 34.3, "highest_NQR_line_MHz": 17.1}, "Be": {"Vzz_1e21_V_per_m2": -0.019, "asymmetry": 0.65, "isotope": "9Be", "quadrupole_coupling_size_MHz": 0.024, "highest_NQR_line_MHz": 0.013}, "As": {"Vzz_1e21_V_per_m2": -0.172, "asymmetry": 0.0, "Vzz_axis": "along c", "isotope": "75As", "quadrupole_coupling_size_MHz": 1.3, "highest_NQR_line_MHz": 0.648}, "P": {"Vzz_1e21_V_per_m2": -1.43, "asymmetry": 0.0}}}, "ground_state": {"method": "r²SCAN", "program": "dft", "energy_above_hull_meV_per_atom": 4, "magnetic_order": "none"}, "notes_on_the_results": {"notes": ["By Löwdin's projections, As's p orbital along the axis of Vzz holds 1.29 electrons, and the two across it 1.23 each on average. These counts move charge from anions to cations, so they compare only between sites with like neighbours, and to about 0.03 electron. In our tests an imbalance of under 0.2 electron followed the gradient poorly.", "The remaining notes are on the crystal's structure and ground state.", "In r²SCAN, a gap as narrow as this crystal's is often half the real one, or less."]}, "run_times": {"this_property": ["r²SCAN single point with electric field gradients (5 atoms, 400 k-points): 13 s on 4 vCPUs (Intel Xeon).", "r²SCAN single point (5 atoms, 400 k-points): 6 s on 4 vCPUs (AMD EPYC).", "Together these used 76 vCPU-seconds."]}}